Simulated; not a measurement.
{"formula": "Li4BiScO6", "space_group": "C2", "property": "spin–orbit splittings at the band edges", "method": {"name": "r²SCAN with spin–orbit coupling", "program": "dft", "known_error": "In our tests on 11 semiconductors with no atom heavier than tellurium, r²SCAN's split-off energies were typically 5% under the measured ones (in Carrier and Wei, arXiv:cond-mat/0403409), while its gaps are usually too narrow, and its spin splittings have had only one test against measurement (Sakano et al., arXiv:1205.3005)."}, "notes": ["The bands, and so the gap, were made self-consistent with spin–orbit coupling, with no atom moved.", "Coordinates of k are in the reciprocal axes of the conventional cell.", "The remaining notes are on the crystal's structure and ground state.", "The gap in r²SCAN is typically 20 to 30% too narrow, by our tests."], "values": {"r²SCAN_gap_without_the_coupling_eV": 2.67, "r²SCAN_gap_with_the_coupling_eV": 2.7, "valence_top_at": "near k = (0.01, 0.97, −0.01)", "conduction_bottom_at": "Γ", "valence_spin_splitting_meV": 1, "valence_spin_splitting_coefficient_α_eV_Å": "under 0.05", "conduction_spin_splitting_meV": 0, "conduction_spin_splitting_coefficient_α_eV_Å": "under 0.05"}, "structure": {"cell": {"a": 5.359, "b": 9.245, "c": 5.264, "beta": 110.03}, "sites": [["Li", "2a", 0, 0, 0], ["Li", "2a", 0, 0.3114, 0], ["Li", "2a", 0, 0.6561, 0], ["Li", "2b", 0, 0.1553, 0.5], ["Bi", "2b", 0, 0.4884, 0.5], ["Sc", "2b", 0, 0.8232, 0.5], ["O", "4c", 0.2321, 0.6551, 0.7428], ["O", "4c", 0.2472, 0.8293, 0.2614], ["O", "4c", 0.2456, 0.4832, 0.2638]], "relaxed_in": "r²SCAN", "starting_structure": "a calculated one from the Open Quantum Materials Database"}, "ground_state": {"method": "r²SCAN", "program": "dft", "energy_above_hull_meV_per_atom": 20, "magnetic_order": "none"}, "notes_on_the_results": {"notes": ["Without the coupling, neither edge is a threefold level that lies clear of the other bands, so no split-off energy is given.", "Spins at the valence edge: the band's two branches lie 1.2 meV apart. The edge lies 0.030 Å⁻¹ from the zone-boundary point k = (0, 1, 0), where time reversal makes them meet, and under 1 meV higher than the band there. Near that point they have no splitting that is linear in k, or one with a coefficient under 0.05 eV Å. The fit gives about 0.038, which is too small to be resolved here.", "Spins at the conduction edge: the band's two branches lie within 1 meV of each other. Near Γ they have no splitting that is linear in k, or one with a coefficient under 0.05 eV Å."]}, "run_times": {"this_property": ["r²SCAN+SOC single point with band energies (12 atoms, 80 k-points, with a search for the band edges over many further k-points): 24 s on 16 vCPUs (Intel Xeon)."]}}